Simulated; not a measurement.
{"property": "adsorption energy", "adsorbate": "SiMe3(NMe2)", "adsorbate_name": "(dimethylamino)trimethylsilane", "adsorbate_formula": "C5H15NSi", "surface": "bare WC(0001), ending in W", "series": ["Adsorption of SiMe3(NMe2) on the bare close-packed faces of TiN, TaN and WC, changing the compound"], "definition": "The energy of the slab with one adsorbate, less those of the relaxed clean slab and the free adsorbate, so that a negative one means binding. It has no zero-point, thermal or spin–orbit term.", "method": "Plane-wave PAW DFT, with a dipole correction and Gaussian smearing of 0.2 eV, extrapolated to none. r²SCAN+rVV10 relaxed the slabs at a cutoff of 570 eV with a shifted 2×2 mesh, and their energies are single points with a Γ-centred 3×3 mesh. rev-vdW-DF2 and vdW-DF2 each relaxed the lowest structure and its references again, with no search of its own (so a looser form may be lower in it) and with the slab scaled to its own lattice, at 510 eV (570 for vdW-DF2). The free adsorbate is in a box, at Γ with 0.01 eV of smearing, relaxed from a conformer that the learned potential OrbMol chose. The DFT code's cutoffs are the middle of a smooth edge, and its single points have its search for lower electronic states. The slab's runs have no spin.", "slab": "The slab was cut from the bulk crystal, with 7 atomic layers, and W outermost on both sides. The lowest 3 are held at the bulk's places. Its cell has 48 W and 36 C, and one adsorbate on one side, which is 1.14 per nm².", "search": "The learned potential PET-MAD with D3 and another learned potential proposed poses from 240 starts and 48 further moves. DFT took a few steps in 12 trials, and went on to relax 5. The search was for the whole molecule, and didn't look for its reactions, whose products may lie much lower. Starts were put in contact, so a barrier may lie between the gas and a structure here.", "known_errors": "Against 5 measured energies of small molecules on RuO₂, IrO₂ and TiN, r²SCAN+rVV10 failed our check. It missed them by 0.47 eV on average (41% of their mean), mostly binding too strongly. The other methods' errors in the energies were 31% in rev-vdW-DF2, 17% in vdW-DF2 and 36% in RPBE. None of those adsorbates had Si. Against the RPA on its own structures, on Cu, Ru, Mo and TiN, r²SCAN+rVV10 bound molecules more strongly by 0.42 eV on average (44%, in 38 cases), and atoms and radicals by 0.45 eV (12%, in 17). rev-vdW-DF2 did so by 21% and 13%. In 70 random cases, two searches that were at least as thorough as this one differed by over 0.05 eV in five (by up to 1.2 eV, or about 50%), and in a sixth only one of them found a minimum with the molecule whole. So a lower structure is missed in a few per cent or more. In 25 cases, 1.3 to 2 times the area moved the energy by 0.02 eV on average (1%), and 0.19 at most. On ten metallic faces two more held layers moved CO's and O's energies by 0.06 eV on average (2%), and by 0.13 at most.", "adsorption_energy_eV": {"r²SCAN+rVV10": -1.31, "rev-vdW-DF2": -1.15, "vdW-DF2": -0.64}, "agreement": "The 3 functionals agree on the sign. They span 0.67 eV, or 51% of r²SCAN+rVV10's value.", "lower_product_from_another_start": {"about": "So in r²SCAN+rVV10 the whole adsorbate is at best metastable. The barrier to this wasn't calculated and may be high, and other products may lie lower.", "binding": "It is split into C4H12NSi (bonded to the surface's W), CH2 (bonded to the surface's W) and H (bonded to the surface's W). Within the adsorbate 1 Si–C and 1 C–H bonds opened.", "energy_from_the_same_zero_eV": {"r²SCAN+rVV10": -3.79, "rev-vdW-DF2": -3.42, "vdW-DF2": -1.65}}, "log10_of_the_desorption_rate_per_s": {"about": "Only an estimate, which takes the binding energy for the barrier. Its prefactor of 1e16 per second is assumed, and could be off by two or three powers of ten. Each 0.1 eV of error in the energy is about another, and r²SCAN+rVV10 mostly binds too strongly, so the true rate is probably higher, and may lie outside the range. A reaction may come first.", "150 °C": {"r²SCAN+rVV10": 0, "range_over_the_functionals": [0, 8]}, "300 °C": {"r²SCAN+rVV10": 4, "range_over_the_functionals": [4, 10]}}, "in_r²SCAN+rVV10": {"geometry": {"about": "A bond here is a distance within 0.4 Å of the sum of two covalent radii, or 0.3 Å with H.", "binding": "Its N is bonded to 1 W of the surface.", "bonds_to_the_surface": {"adsorbate N (which had bonds to 2 C and 1 Si) to surface W (which had 3 C among its neighbours)": {"ang": [2.45], "bond_index_ICOBI": [0.33]}}, "height_of_its_lowest_N_over_the_outermost_W_ang": 2.53, "its_most_changed_bonds_free_and_adsorbed_ang": {"Si–N": [[1.735, 1.822]], "C–N": [[1.449, 1.481], [1.449, 1.481]], "C–H": [[1.092, 1.109], [1.092, 1.108], [1.093, 1.097], [1.093, 1.097]]}, "angles_free_and_adsorbed_deg": {"at its bonded N": [[111.6, 120.0, 120.1], [105.7, 108.1, 108.2]]}, "largest_move_in_the_slab_but_for_H_ang": {"W": 0.09}, "shortest_distance_to_its_periodic_images_ang": 5.0}, "parts_of_the_energy_eV": {"straining_the_slab": 0.11, "straining_the_adsorbate": 0.4, "between_its_periodic_images_without_the_slab": -0.01, "joining_the_two_in_those_shapes": -1.81}, "rVV10's_term_within_the_whole_eV": -0.77, "bader_charges_e": {"net_on_the_adsorbate's_atoms": -0.11, "at_its_closest_bonds_before_and_after": {"adsorbate N (which had bonds to 2 C and 1 Si)": [-1.51, -1.45], "surface W (which had 3 C among its neighbours)": [0.72, 0.9]}}, "dipole_of_the_free_adsorbate_debye": 0.21, "work_function_clean_and_covered_eV": [5.17, 3.53], "d_band_centre_of_the_clean_site_from_the_fermi_level_eV": {"W": 0.42}, "other_relaxed_structures": [{"binding": "Its N is bonded to 1 W of the surface; 1 of its H is bonded to 1 W of the surface.", "closest_bonds": ["adsorbate N (which had bonds to 2 C and 1 Si) to surface W (which had 3 C among its neighbours), 2.46 Å", "adsorbate H (which had bonds to 1 C) to surface W (which had 3 C among its neighbours), 2.20 Å"], "energy_from_the_same_zero_eV": -1.3}, {"binding": "Its N is bonded to 1 W of the surface.", "closest_bonds": ["adsorbate N (which had bonds to 2 C and 1 Si) to surface W (which had 3 C among its neighbours), 2.48 Å"], "energy_from_the_same_zero_eV": -1.25}, {"binding": "2 of its H are each bonded to 1 W of the surface.", "closest_bonds": ["adsorbate H (which had bonds to 1 C) to surface W (which had 3 C among its neighbours), 2.12 Å", "adsorbate H (which had bonds to 1 C) to surface W (which had 3 C among its neighbours), 2.19 Å"], "energy_from_the_same_zero_eV": -0.88}], "structure": {"about": "In Å, from the slab's nearest atom, with z along the outward normal.", "cell_ang": [[10.071, 0.0, 0.0], [-5.035, 8.721, 0.0], [0.0, 0.0, 29.0]], "adsorbate": ["Si -1.85 0.27 3.43", "C -2.68 -1.36 3.12", "H -2.30 -1.91 2.24", "H -2.41 -2.03 3.95", "H -3.77 -1.33 3.07", "C -0.02 0.18 3.10", "H 0.44 -0.37 3.94", "H 0.49 1.14 3.03", "H 0.26 -0.44 2.23", "C -2.04 0.61 5.27", "H -1.54 1.53 5.59", "H -1.56 -0.22 5.80", "H -3.07 0.65 5.60", "C -4.06 1.72 2.96", "N -2.65 1.64 2.52", "C -2.02 2.91 2.96", "H -4.61 0.81 2.68", "H -4.55 2.57 2.47", "H -4.14 1.88 4.04", "H -0.97 2.94 2.69", "H -2.14 3.06 4.04", "H -2.53 3.75 2.46"], "nearest_atoms_of_the_slab": ["W 0.00 0.00 0.00", "W -2.54 -1.47 0.00", "W -2.53 1.45 0.08", "W -2.54 4.37 -0.03", "W -5.06 2.92 -0.03", "W -5.06 -0.01 -0.03", "W 0.00 2.91 -0.03", "W 2.51 -1.46 -0.02", "W -2.54 -4.37 -0.02", "W -0.01 -2.91 -0.02", "W 2.51 1.45 -0.03", "W -5.05 -2.92 -0.03", "C 1.66 0.00 -1.38", "C -0.86 -1.45 -1.36", "C -3.37 -2.91 -1.38"]}}, "as_the_other_functionals_relaxed_it": {"rev-vdW-DF2": {"lattice_longer_by_percent": 0.3, "bond_from_its_N_to_W_ang": 2.45}, "vdW-DF2": {"lattice_longer_by_percent": 2.4, "binding": "No atom of it is within bonding distance of the surface, and it has no ordinary hydrogen bond.", "distance_from_its_H_to_W_ang": 2.75}}, "orbital_levels_from_the_vacuum_eV": {"about": "An empty level within 1.2 eV of the vacuum is left out.", "r²SCAN+rVV10": {"free_adsorbate": {"highest_filled": -4.97}}}, "runs_below": "They are those on the slab with its adsorbate, and any that ran out of memory. The references' had like inputs, and are left out with their warnings. The first steps were stopped after six on purpose, which the DFT code can call a failure.", "run_times": ["relaxations with a learned potential, and not DFT (106 atoms): 36 s on one shared H100.", "search for poses with the learned potential PET-MAD-S 1.6.0 and D3 (106 atoms): 1,162 s on 16 vCPUs (AMD EPYC).", "r²SCAN+rVV10 first steps from several poses in the DFT code, 4 runs (106 atoms): 327 to 831 s each on 8 vCPUs (AMD EPYC, Intel Xeon).", "r²SCAN+rVV10 relaxation, 3 runs (106 atoms): 71 to 652 s each on 8 vCPUs (AMD EPYC, Intel Xeon).", "r²SCAN+rVV10 single point, 5 runs (106 atoms): 572 to 1,738 s each on 8 vCPUs (Intel Xeon).", "rev-vdW-DF2 relaxation, 2 runs (106 atoms): 204 to 472 s each on 8 vCPUs (AMD EPYC, Intel Xeon).", "rev-vdW-DF2 single point, 2 runs (106 atoms): 173 to 203 s each on 8 vCPUs (Intel Xeon).", "vdW-DF2 relaxation, 2 runs (106 atoms): 718 to 758 s each on 8 vCPUs (Intel Xeon).", "vdW-DF2 single point, 2 runs (106 atoms): 81 to 90 s each on 8 vCPUs (AMD EPYC)."]}